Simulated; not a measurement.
{"formula": "Ca2Cu7Ga3", "space_group": "P2/m", "property": "relaxed structure and formation energy", "method": {"name": "r²SCAN", "program": "dft", "known_error": "On alloys and other crystals with few anions or none in our tests, it missed measured formation enthalpies by 0.05 eV per atom and volumes by 1.5% on average. Its competing phases and elements may have used any of our builds. Put on one zero, their energies agreed within 0.13 meV per atom in nine of ten, but about one magnetic run in fifty ended in another state."}, "notes": ["A learned potential took the relaxation's first steps, and DFT finished it. No distortion of lower symmetry was looked for, except any that an order of spins or orbitals brings, so the crystal may be unstable against one.", "The hull is built from a list of measured and predicted phases of these elements, in the same method. Most of those were relaxed by a learned potential and then loosely by DFT, which in a few left the potential's cell as it was.", "In our tests the cohesive energies of 22 transition metals missed by 0.4 eV per atom on average, and a compound carries its elements' errors in proportion.", "The states at the Fermi level are averaged over about 0.1 eV.", "A label such as Cu1 counts that element's sites, in the structure's order.", "The formation energy is relative to fcc Ca, fcc Cu and α-Ga.", "Our list of phases has no other structure of this formula, so none was compared."], "values": {"formation_energy_eV_per_atom": -0.256, "energy_above_hull_meV_per_atom": 0, "cohesive_energy_eV_per_atom": 3.58, "band_gap_eV": 0.0, "states_at_fermi_level_per_eV_per_atom": 0.43, "unenhanced_sommerfeld_coefficient_mJ_per_K2_per_mol_of_atoms": 1.01, "density_g_per_cm3": 6.54, "volume_Å3_per_atom": 15.54, "magnetic_order": "none", "dimensions_of_bonding": 3, "is_polar": false, "nearest_neighbours_Å": {"Cu–Ga": 2.49, "Cu–Cu": 2.51, "Ca–Cu": 2.93}, "neighbours": {"Ca": "12 Cu at 2.93 to 3.30 Å and 6 Ga (2 at 3.24, 2 at 3.28 and 2 at 3.33 Å)", "Cu1 and Cu2": "2 Ga at 2.51 to 2.55 Å, 6 Cu at 2.51 to 2.58 Å and 4 Ca at 3.25 to 3.27 Å [icosahedron]", "Cu3": "4 Cu at 2.51 Å, 4 Ga (2 at 2.57 and 2 at 2.58 Å) and 4 Ca at 3.30 Å [icosahedron]", "Cu4": "5 Cu (2 at 2.51 and 3 at 2.95 to 3.00 Å), 4 Ga (2 at 2.53 and 2 at 2.54 Å) and 3 Ca (2 at 2.98 and 1 at 2.99 Å)", "Cu5": "2 Ga at 2.49 Å, 7 Cu (4 at 2.51 to 2.52 and 3 at 2.94 to 2.99 Å) and 3 Ca (1 at 2.93, 1 at 2.96 and 1 at 2.98 Å)", "Ga1": "6 Cu (4 at 2.53 and 2 at 2.58 Å), 2 Ga at 2.65 Å and 4 Ca at 3.28 Å [icosahedron]", "Ga2": "7 Cu at 2.49 to 2.57 Å, 1 Ga at 2.65 Å and 4 Ca (2 at 3.24 and 2 at 3.33 Å) [icosahedron]"}, "lowest_mixture_of_other_formulas": [{"formula": "CaCu4Ga", "space_group": "Cmmm", "share_of_atoms": 0.5, "formation_energy_eV_per_atom": -0.212, "structure_is_by_analogy": true}, {"formula": "CaGa2", "space_group": "P6_3/mmc", "share_of_atoms": 0.25, "formation_energy_eV_per_atom": -0.601, "structure_is_from": "the Materials Project"}, {"formula": "Cu", "share_of_atoms": 0.25}], "energy_above_that_mixture_meV_per_atom": 0}, "structure": {"cell": {"a": 5.162, "b": 4.066, "c": 8.887, "beta": 90.52}, "sites": [["Ca", "2m", 0.2487, 0, 0.2478], ["Cu", "1b", 0, 0.5, 0], ["Cu", "1e", 0.5, 0.5, 0], ["Cu", "1f", 0, 0.5, 0.5], ["Cu", "2m", 0.2486, 0, 0.5835], ["Cu", "2m", 0.2513, 0, 0.9177], ["Ga", "1h", 0.5, 0.5, 0.5], ["Ga", "2n", 0.2397, 0.5, 0.7553]], "relaxed_in": "r²SCAN", "before_relaxation": {"source": "a guess, made by putting other elements into another crystal's structure, and relaxing or resizing it with learned potentials", "space_group": "P2/m", "cell": {"a": 5.151, "b": 4.065, "c": 8.895, "beta": 90.76}, "sites": [["Ca", "2m", 0.2524, 0, 0.2473], ["Cu", "1b", 0, 0.5, 0], ["Cu", "1e", 0.5, 0.5, 0], ["Cu", "1f", 0, 0.5, 0.5], ["Cu", "2m", 0.242, 0, 0.582], ["Cu", "2m", 0.2494, 0, 0.9179], ["Ga", "1h", 0.5, 0.5, 0.5], ["Ga", "2n", 0.2378, 0.5, 0.7545]]}}, "notes_on_the_results": {"notes": ["The relaxed crystal is itself among the listed phases, one built by analogy with a form of Ca₂Cu₇Al₃.", "No lower state came from starting with parallel spins."]}, "run_times": {"relaxation_and_ground_state": ["The learned potential PET-MAD, first guess at the structure, which DFT may not use (12 atoms): 10 s on 4 vCPUs (AMD EPYC).", "r²SCAN single point, 2 runs (12 atoms): 14 s (48 k-points, spin-polarised) and 17 s (180 k-points, light settings) on 4 vCPUs.", "r²SCAN single point, 3 runs (12 atoms): from 11 s (180 k-points, spin-polarised, light settings) to 16 s (448 k-points) on 16 vCPUs (AMD EPYC), summing to 38 s.", "r²SCAN relaxation, 2 runs (12 atoms, 4 steps): 13 s (210 k-points) and 23 s (448 k-points) on 16 vCPUs (AMD EPYC).", "r²SCAN single point with band energies (12 atoms, 252 k-points, bands at 337 k-points): 21 s on 16 vCPUs (AMD EPYC).", "Together these used 28 vCPU-minutes."]}}